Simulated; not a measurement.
{"formula": "Cs7TaO6", "space_group": "Ibam", "property": "electric field gradients and quadrupole couplings", "method": {"name": "r²SCAN+rVV10", "program": "dft", "known_error": "In our tests on 74 crystals, 83 quadrupole couplings of various elements lay typically 10% from the measured ones, and within 25% four times in five, though small ones can be far off."}, "notes": ["The gradients are for atoms at rest. Vzz is the tensor's principal value of largest size. A coupling is the size of eQVzz/h, for the isotope's tabulated quadrupole moment Q (Stone, IAEA, INDC(NDS)-0833, 2021). A site's number counts its element's sites in the structure's order.", "Spin–orbit coupling is left out, which can move the gradients at and beside Ta. In our tests it moved some heavy elements' by next to nothing, and Bi's in Bi₂Se₃ by over half.", "The remaining notes are on the crystal's structure and ground state.", "The gap in r²SCAN+rVV10 is typically 20 to 30% too narrow, by our tests."], "caution": "Some of these results are doubtful; see the notes after them.", "values": {"sites": {"Cs1": {"Vzz_1e21_V_per_m2": -21.9, "asymmetry": 0.16, "isotope": "133Cs", "quadrupole_coupling_size_MHz": 1.82, "highest_NQR_line_MHz": 0.389}, "Cs2": {"Vzz_1e21_V_per_m2": 6.62, "asymmetry": 0.25, "isotope": "133Cs", "quadrupole_coupling_size_MHz": 0.549, "highest_NQR_line_MHz": 0.117}, "Cs3": {"Vzz_1e21_V_per_m2": -4.86, "asymmetry": 0.99, "isotope": "133Cs", "quadrupole_coupling_size_MHz": 0.403, "highest_NQR_line_MHz": 0.077}, "Ta": {"Vzz_1e21_V_per_m2": -8.86, "asymmetry": 0.98, "isotope": "181Ta", "quadrupole_coupling_size_MHz": 679, "highest_NQR_line_MHz": 130}, "O1": {"Vzz_1e21_V_per_m2": -1.78, "asymmetry": 0.39, "Vzz_axis": "at 51° to its shortest bond (to Cs)", "isotope": "17O", "quadrupole_coupling_size_MHz": 1.1, "highest_NQR_line_MHz": 0.321}, "O2": {"Vzz_1e21_V_per_m2": -1.07, "asymmetry": 0.83, "Vzz_axis": "at 25° to its shortest bond (to Ta)", "isotope": "17O", "quadrupole_coupling_size_MHz": 0.662, "highest_NQR_line_MHz": 0.18}}}, "structure": {"cell": {"a": 7.492, "b": 13.285, "c": 15.281}, "sites": [["Cs", "4a", 0, 0, 0.25], ["Cs", "8j", 0.2387, 0.0272, 0], ["Cs", "16k", 0.1682, 0.2712, 0.1217], ["Ta", "4b", 0.5, 0, 0.25], ["O", "8j", 0.0621, 0.8348, 0], ["O", "16k", 0.1477, 0.4193, 0.3177]], "relaxed_in": "r²SCAN+rVV10", "starting_structure": "a guess, made by putting other elements into another crystal's structure, and relaxing or resizing it with learned potentials"}, "ground_state": {"method": "r²SCAN+rVV10", "program": "dft", "energy_above_hull_meV_per_atom": 0, "magnetic_order": "none"}, "notes_on_the_results": {"notes": ["By Löwdin's projections, O1's p orbital along the axis of Vzz holds 1.64 electrons, and the two across it 1.62 each on average; O2's p orbital along the axis of Vzz holds 1.61 electrons, and the two across it 1.64 each on average. These counts move charge from anions to cations, so they compare only between sites with like neighbours, and to about 0.03 electron. In our tests an imbalance of under 0.2 electron followed the gradient poorly.", "Where the asymmetry is near 1, Vzz's sign and axis say little."]}, "run_times": {"this_property": ["r²SCAN+rVV10 single point with electric field gradients (28 atoms, 72 k-points): 23 s on 16 vCPUs (Intel Xeon).", "r²SCAN+rVV10 single point (28 atoms, 72 k-points): 47 s on 16 vCPUs (Intel Xeon).", "Together these used 19 vCPU-minutes."]}}